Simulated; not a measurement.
{"formula": "Rb6Au3O", "space_group": "R-3", "property": "plasma frequency and Fermi velocity", "method": {"name": "r²SCAN", "program": "The DFT code and BoltzTraP2 26.3.1", "known_error": "In our tests on 28 metals, its plasma frequencies missed the measured ones by 13% in the median and were mostly too high, most of all in the magnets Fe and FeSn, at 1.7 and 2.6 times the measured."}, "notes": ["BoltzTraP2 interpolated the bands from 138 irreducible k-points. The sums over the Fermi surface are at 300 K, without spin–orbit coupling. The plasma frequency is Drude's, unscreened. All electrons are taken to have one mean free path λ, which isn't calculated. Correlations that make electrons heavier are left out."], "structure": {"cell": {"a": 14.156, "c": 14.533}, "sites": [["Rb", "18f", 0.0263, 0.1805, 0.4051], ["Rb", "18f", 0.0483, 0.1823, 0.8949], ["Au", "18f", 0.044, 0.2817, 0.6693], ["O", "3a", 0, 0, 0], ["O", "3b", 0, 0, 0.5]], "relaxed_in": "r²SCAN", "starting_structure": "a calculated one from the Alexandria database"}, "values": {"plasma_frequency_eV": 1.19, "rms_fermi_velocity_1e5_m_per_s": 2.53, "resistivity_times_mean_free_path_1e-16_ohm_m2": 90.3, "lowest_plasma_frequency_eV": 1.12, "highest_plasma_frequency_eV": 1.33, "resistivity_times_mean_free_path_along_best_axis_1e-16_ohm_m2": 77.4, "resistivity_times_mean_free_path_along_worst_axis_1e-16_ohm_m2": 98.6}, "ground_state": {"method": "r²SCAN", "program": "dft", "energy_above_hull_meV_per_atom": 50, "magnetic_order": "none"}, "notes_on_the_results": {"notes": ["The plasma frequency is 1.12 eV in the ab plane and 1.33 along c, with a root mean square of 1.19. On their own k-mesh, these sums have 0.35 states per eV and atom at the Fermi level.", "The resistivity times λ is 98.6 × 10⁻¹⁶ Ω m² in the ab plane and 77.4 along c, with a harmonic mean of 90.3."]}, "run_times": {"this_property": ["r²SCAN single point with band energies, 5 runs (20 atoms, 54 k-points): from 22 s (bands at 19 k-points) to 3.6 min (bands at 320 k-points) on 16 vCPUs (Intel Xeon), summing to 7.7 min.", "BoltzTraP2, band interpolation and Boltzmann transport, 3 runs (20 atoms): from 2 s (5 bands, 50 irreducible k-points) to 3 s (5 bands, 19 irreducible k-points) on 4 vCPUs (AMD EPYC), summing to 7 s.", "Together these used 2.1 vCPU-hours."]}}